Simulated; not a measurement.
{"formula": "Ce3Y2ThS6", "space_group": "C2/m", "property": "electric field gradients and quadrupole couplings", "method": {"name": "r²SCAN", "program": "dft", "known_error": "In our tests on 74 crystals, none a known magnet or with a U, 83 quadrupole couplings lay typically 10% from the measured ones, but small ones can be far off, and in four salts with nearly degenerate d orbitals Fe's Mössbauer splittings were mostly 1.6 to 3 times too large."}, "notes": ["The gradients are for atoms at rest. Vzz is the tensor's principal value of largest size. A coupling is the size of eQVzz/h, for the isotope's tabulated quadrupole moment Q (Stone, IAEA, INDC(NDS)-0833, 2021). A site's number counts its element's sites in the structure's order.", "Spin–orbit coupling is left out, which can move the gradients at and beside Ce and Th. In our tests it moved some heavy elements' by next to nothing, and Bi's in Bi₂Se₃ by over half.", "We haven't compared a gradient at Th with measurement, so the known error doesn't cover it.", "The gradients are those of the magnetic state, whose order, uneven filling of the orbitals or slight distortion can give a site a gradient or an asymmetry that the structure's symmetry forbids. Where it makes a site's atoms differ, the largest is given. An NQR line leaves out the hyperfine field of that order, which would split it.", "The remaining notes are on the crystal's structure and ground state.", "r²SCAN leaves the 4f electron of trivalent Ce at the Fermi level, which can make an insulator a metal. A partly filled 4f shell has several states in r²SCAN, and a calculation can end in one that is up to 0.1 eV per atom above the lowest.", "r²SCAN can give a metal moments that are too large, or that the real one lacks, and can choose the wrong order."], "caution": "Some of these results are doubtful; see the notes after them.", "structure": {"cell": {"a": 17.542, "b": 4.001, "c": 8.1, "beta": 103.14}, "sites": [["Ce", "2a", 0, 0, 0], ["Ce", "4i", 0.3368, 0, 0.6672], ["Y", "4i", 0.3338, 0, 0.1668], ["Th", "2c", 0, 0, 0.5], ["S", "4i", 0.1708, 0, 0.075], ["S", "4i", 0.1685, 0, 0.5967], ["S", "4i", 0.4945, 0, 0.2473]], "relaxed_in": "r²SCAN", "starting_structure": "a calculated one from the Alexandria database"}, "values": {"sites": {"Ce1": {"Vzz_1e21_V_per_m2": null}, "Ce2": {"Vzz_1e21_V_per_m2": null}, "Y": {"Vzz_1e21_V_per_m2": -0.65, "asymmetry": 0.6}, "Th": {"Vzz_1e21_V_per_m2": 5.65, "asymmetry": 0.55, "isotope": "229Th", "quadrupole_coupling_size_MHz": 425, "highest_NQR_line_MHz": 121}, "S1": {"Vzz_1e21_V_per_m2": -0.2, "asymmetry": 0.32, "Vzz_axis": "at 25° to its shortest bond (to Y)", "isotope": "33S", "quadrupole_coupling_size_MHz": 0.337, "highest_NQR_line_MHz": 0.172}, "S2": {"Vzz_1e21_V_per_m2": -0.61, "asymmetry": 0.1, "Vzz_axis": "along its bonds to Ce and Th", "isotope": "33S", "quadrupole_coupling_size_MHz": 1.02, "highest_NQR_line_MHz": 0.509}, "S3": {"Vzz_1e21_V_per_m2": 0.84, "asymmetry": 0.16, "Vzz_axis": "along its bonds to Ce and Y", "isotope": "33S", "quadrupole_coupling_size_MHz": 1.41, "highest_NQR_line_MHz": 0.709}}}, "ground_state": {"method": "r²SCAN", "program": "dft", "energy_above_hull_meV_per_atom": 8, "magnetic_order": "antiferromagnetic", "kind_of_order_is_decided_in_this_method": false}, "notes_on_the_results": {"notes": ["In 10²¹ V/m², Vzz comes out as +3.49 (asymmetry 0.34) at Ce1 and −1.93 (asymmetry 0.64) at Ce2. That isn't given as a value, since the f shell may be partly filled, and this calculation can't be relied on for which of its orbitals are filled.", "At S1, a coarser mesh of k-points changes the gradient by 18%.", "At S3, a coarser mesh of k-points changes the gradient by 7%.", "At Y and Th, a coarser mesh of k-points may change the gradient by up to a quarter, or by 0.04 × 10²¹ V/m² where it is small.", "The remaining notes are on the crystal's structure and ground state.", "The magnetic order is undecided, since the lowest states are too close to rank with confidence."]}, "run_times": {"this_property": ["r²SCAN single point with electric field gradients, with its SCF unconverged, 4 runs (24 atoms, spin-polarised): from 14 min (180 k-points) to 59 min (378 k-points) on 16 vCPUs (Intel Xeon), summing to 2.5 h.", "r²SCAN single point with electric field gradients, 2 runs (24 atoms, spin-polarised): 78 min (180 k-points) and 4.3 h (378 k-points) on 32 vCPUs.", "r²SCAN single point, with its SCF unconverged (24 atoms, 144 k-points, spin-polarised): 6.1 min on 16 vCPUs (AMD EPYC).", "r²SCAN single point (24 atoms, 144 k-points, spin-polarised): 33 min on 32 vCPUs (AMD EPYC).", "Together these used 239 vCPU-hours."]}}